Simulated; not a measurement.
{"formula": "GaAl3P4", "space_group": "P-43m", "property": "core-level binding energy in X-ray photoemission", "of": {"line": "P 2p3/2"}, "method": {"name": "HSE06 without the valence electrons' spin–orbit coupling, with a core electron taken out of one atom in a supercell of 32 atoms, and the valence electrons relaxed (ΔSCF)", "program": "dft", "known_error": "In our tests without moments, this calculation in HSE06 missed 25 measured lines of B to Ti by 0.45 eV on average, mostly on the low side."}, "notes": ["The hole leaves the supercell charged. The DFT code adds 0.31 eV for its periodic images, with the electrons' permittivity of 7.8 that it gives in r²SCAN.", "Counted from the valence band's top, an energy tells as much of that top as of the atom's charge, and a spectrum that is counted from the Fermi level would lie higher.", "The energies are the calculation's own, with no measured line to set their scale. In the supercell, the DFT code's search for a lower state of the electrons was off. Satellites, vibrations and surfaces are left out.", "The remaining notes are on the crystal's structure and ground state.", "The gap in r²SCAN is typically 20 to 30% too narrow, by our tests."], "values": {"binding_energy_from_the_valence_band_top_eV": 127.44, "counted_from": "the valence band's top"}, "structure": {"cell": {"a": 5.474}, "sites": [["Ga", "1a", 0, 0, 0], ["Al", "3c", 0, 0.5, 0.5], ["P", "4e", 0.2502, 0.2502, 0.2502]], "relaxed_in": "r²SCAN", "starting_structure": "an ordered model of a disordered alloy, made by putting other elements into a structure from the Materials Project or the Crystallography Open Database and relaxing it with the learned potential PET-OMat"}, "ground_state": {"method": "r²SCAN", "program": "dft", "energy_above_hull_meV_per_atom": 3, "magnetic_order": "none"}, "notes_on_the_results": {"notes": ["The same calculation in plain r²SCAN gives 129.53 eV. Part of that difference is the core's own, and alike in all of the element's crystals."]}, "run_times": {"this_property": ["HSE06 single point (8 atoms, 108 k-points): 11 s on 16 vCPUs (AMD EPYC).", "r²SCAN DFPT permittivity and Born charges with their ground state (8 atoms, 108 k-points, further k-points of its own for the field's response): 18 s on 4 vCPUs (AMD EPYC).", "pydefect, image-charge correction: 2 s on 4 vCPUs (AMD EPYC).", "HSE06 ΔSCF core-level binding energy from a ground state and a spin-polarised core-hole run (32 atoms, 3×3×3 k-mesh): 7.5 min on 16 vCPUs (AMD EPYC).", "r²SCAN single point (8 atoms, 108 k-points): 5 s on 4 vCPUs (AMD EPYC).", "r²SCAN ΔSCF core-level binding energy from a ground state and a spin-polarised core-hole run (32 atoms, 3×3×3 k-mesh): 28 s on 16 vCPUs (AMD EPYC).", "Together these used 2.2 vCPU-hours."]}}